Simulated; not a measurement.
{"formula": "Mn5Co3", "space_group": "Cmmm", "property": "surface energy and work function", "of": {"face": "(1 1 0)", "termination": "half a plane of Mn, with Co at 1.17 Å beneath it as cut"}, "method": {"name": "r²SCAN on a slab", "program": "dft", "known_error": "In our r²SCAN tests on four faces of Fe and Ni, work functions were 0.25 to 1.0 eV too low, and Fe's mean surface energy matched measurement; other magnets' are untested."}, "notes": ["The slab was started in the crystal's magnetic order, and no other was tried at the face.", "The surface stress is rough: in our test on one face of a metal, it went from 0.8 to 1.9 N/m with the mesh and the thickness.", "The moments are sizes, for each element's outermost atoms, however deep those lie. Each is within a sphere whose radius is about 0.4 of its atom's shortest bond, so a change in that bond at the face changes the value by that alone.", "The cut leaves half of one plane on each side, and a face that ends in a whole plane can have very different values.", "The cut breaks 38.9 Mn–Co (2.51 to 2.93 Å), 38.9 Mn–Mn (2.52 to 2.93 Å) and 4.9 Co–Co (2.93 Å) bonds per nm², for the two new faces together.", "The slab is bare and stoichiometric. A learned potential (PET-OMat) chose its cut and starting positions, from which r²SCAN relaxed it. A reconstruction may have been missed, and no other thickness was tried.", "The remaining notes are on the crystal's structure and ground state.", "r²SCAN puts the magnetic metals Cr, Fe and Co too low in energy beside many of their compounds, so one that has been made can seem unstable, most of all where that element is among its competing phases.", "r²SCAN can give a metal moments that are too large, or that the real one lacks, and can choose the wrong order.", "r²SCAN's large moments on Mn made several metals' volumes over 5% too large in our tests."], "caution": "Some of these results are doubtful; see the notes after them.", "values": {"surface_energy_J_per_m2": 2.48, "work_function_eV": 3.89, "tensile_surface_stress_averaged_over_directions_N_per_m": 1.2, "outer_atoms_move_out_from_slab_middle_A": {"Mn": -0.09}, "moment_within_spheres_of_topmost_atoms_μB": {"Mn": 4.07, "Co": 1.56}, "their_moment_within_spheres_in_the_crystal_μB": {"Mn": 3.35, "Co": 1.53}}, "structure": {"cell": {"a": 8.179, "b": 5.862, "c": 4.084}, "sites": [["Mn", "2a", 0, 0, 0], ["Mn", "4e", 0.25, 0.25, 0], ["Mn", "4j", 0, 0.2642, 0.5], ["Co", "2b", 0.5, 0, 0], ["Co", "4h", 0.2458, 0, 0.5]], "relaxed_in": "r²SCAN", "starting_structure": "a calculated one from the Alexandria database", "slab": {"atoms": 48, "thickness_A": 14.3, "surface_cell": {"a": 5.03, "b": 8.17, "gamma": 90.0}}}, "ground_state": {"method": "r²SCAN", "program": "dft", "energy_above_hull_meV_per_atom": 53, "magnetic_order": "ferrimagnetic"}, "notes_on_the_results": {"notes": ["Relaxing forms new Mn–Co bonds of 2.46 Å in place of severed ones.", "It moves Mn atoms by up to 2.5 Å, so the values are of a face that has rearranged, and may no longer end as it was cut.", "Another cut of this face gives 2.39 J/m², as the mean of its two sides.", "The remaining notes are on the crystal's structure and ground state.", "The crystal's relaxation moved far from the starting structure."]}, "run_times": {"this_property": ["The learned potential PET-OMat, first guess at the structure, which DFT may not use (8 atoms): 10 s on 4 vCPUs (Intel Xeon).", "The learned potential PET-OMat, screening and relaxations of candidate slabs, 3 runs (at most 96 atoms): from 23 s (1 face) to 2.7 min (12 faces) on 16 vCPUs (AMD EPYC), summing to 4.0 min.", "r²SCAN relaxation in a fixed cell, 2 runs (24 atoms, spin-polarised, cell with vacuum, 6 steps): 2.4 min (63 k-points) and 4.4 min (64 k-points) on 4 vCPUs.", "r²SCAN relaxation in a fixed cell, 2 runs (spin-polarised, cell with vacuum): 89 s (24 atoms, 72 k-points, 5 steps) and 2.9 min (48 atoms, 40 k-points, 6 steps) on 16 vCPUs.", "r²SCAN single point, 2 runs (24 atoms, spin-polarised, cell with vacuum): 2.9 min (121 k-points) and 5.4 min (140 k-points) on 4 vCPUs.", "r²SCAN single point, 2 runs (spin-polarised): 57 s (8 atoms, 2,156 k-points) and 2.8 min (24 atoms, 154 k-points, cell with vacuum) on 16 vCPUs (Intel Xeon).", "r²SCAN single point (48 atoms, 77 k-points, spin-polarised, cell with vacuum): 7 s on one H100 GPU.", "r²SCAN single point, 2 runs (spin-polarised): 25 s (8 atoms, 2,240 k-points) and 44 s (16 atoms, 1,078 k-points) on 16 vCPUs (AMD EPYC).", "r²SCAN single point (8 atoms, 1,936 k-points, spin-polarised): 49 s on 4 vCPUs (Intel Xeon 6975P-C).", "Together these used 4.6 vCPU-hours and 7 s of an H100.", "These runs were for 4 cuts of its faces together."]}}